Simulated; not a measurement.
{"formula": "Ba3PdAs", "space_group": "P2_1/c", "property": "relaxed structure and formation energy", "method": {"name": "r²SCAN+rVV10", "program": "dft", "known_error": "On compounds with a large volume per atom in our tests, it missed measured formation enthalpies by 0.06 eV per atom and volumes by 1.7% on average. Its competing phases and elements may have used any of our builds. Put on one zero, their energies agreed within 0.13 meV per atom in nine of ten, but about one magnetic run in fifty ended in another state."}, "notes": ["A learned potential took the relaxation's first steps, and DFT finished it. No distortion of lower symmetry was looked for, except any that an order of spins or orbitals brings, so the crystal may be unstable against one.", "The hull is built from a list of measured and predicted phases of these elements, in the same method. Most of those were relaxed by a learned potential and then loosely by DFT, which in a few left the potential's cell as it was.", "In our tests the cohesive energies of 22 transition metals missed by 0.4 eV per atom on average, and a compound carries its elements' errors in proportion.", "The states at the Fermi level are averaged over about 0.1 eV.", "A label such as Ba1 counts that element's sites, in the structure's order.", "The formation energy is relative to bcc Ba, fcc Pd (ferromagnetic in r²SCAN+rVV10, unlike the real metal; the moments lower that metal by about 10 meV per Pd atom) and grey As.", "Our list of phases has no other structure of this formula, so none was compared."], "caution": "Some of these results are doubtful; see the notes after them.", "structure": {"cell": {"a": 9.612, "b": 8.475, "c": 8.983, "beta": 98.77}, "sites": [["Ba", "4e", 0.07, 0.0026, 0.2097], ["Ba", "4e", 0.2896, 0.1304, 0.5939], ["Ba", "4e", 0.3707, 0.7029, 0.4818], ["Pd", "4e", 0.0518, 0.6658, 0.0159], ["As", "4e", 0.4181, 0.0531, 0.2698]], "relaxed_in": "r²SCAN+rVV10", "before_relaxation": {"source": "a calculated one from the Alexandria database", "space_group": "P2_1/c", "cell": {"a": 9.732, "b": 8.632, "c": 9.182, "beta": 99.27}, "sites": [["Ba", "4e", 0.0694, 0.0005, 0.2119], ["Ba", "4e", 0.2914, 0.1299, 0.5938], ["Ba", "4e", 0.3687, 0.7004, 0.4873], ["Pd", "4e", 0.0519, 0.6683, 0.0161], ["As", "4e", 0.4175, 0.0559, 0.2705]]}}, "values": {"formation_energy_eV_per_atom": -0.885, "energy_above_hull_meV_per_atom": 39, "cohesive_energy_eV_per_atom": 3.72, "band_gap_eV": 0.0, "states_at_fermi_level_per_eV_per_atom": 0.39, "unenhanced_sommerfeld_coefficient_mJ_per_K2_per_mol_of_atoms": 0.92, "density_g_per_cm3": 5.45, "volume_Å3_per_atom": 36.16, "magnetic_order": "ferromagnetic", "kind_of_order_is_decided_in_this_method": false, "net_moment_μB_per_formula_unit": 0.74, "dimensions_of_bonding": 3, "is_polar": false, "nearest_neighbours_Å": {"Pd–Pd": 2.98, "Ba–Pd": 3.13, "Ba–As": 3.26}, "neighbours": {"Ba1": "4 Pd at 3.13 to 3.56 Å, 1 As at 3.33 Å and 3 Ba (1 at 3.80, 1 at 3.91 and 1 at 3.99 Å)", "Ba2": "3 As (1 at 3.26, 1 at 3.28 and 1 at 3.39 Å), 2 Pd at 3.29 and 3.40 Å and 4 Ba at 3.71 to 3.99 Å", "Ba3": "1 Pd at 3.32 Å, 4 As at 3.35 to 3.59 Å and 5 Ba at 3.71 to 4.32 Å", "Pd": "1 Pd at 2.98 Å and 7 Ba at 3.13 to 3.56 Å", "As": "8 Ba at 3.26 to 3.59 Å"}, "lowest_mixture_of_other_formulas": [{"formula": "Ba5As3", "space_group": "P6_3/mcm", "share_of_atoms": 0.533, "formation_energy_eV_per_atom": -1.288, "structure_is_from": "the Materials Project"}, {"formula": "Ba5Pd4", "space_group": "Pnma", "share_of_atoms": 0.3, "formation_energy_eV_per_atom": -0.52, "structure_is_by_analogy": true}, {"formula": "Ba3Pd2", "space_group": "R-3", "share_of_atoms": 0.167, "formation_energy_eV_per_atom": -0.483, "structure_is_by_analogy": true}], "energy_above_that_mixture_meV_per_atom": 39}, "notes_on_the_results": {"notes": ["Through its 1 As, Ba1 shares corners with 7 Ba (Ba–As–Ba 71 to 141°). Through its 3 As, Ba2 shares a face with 1 Ba, edges with 3 Ba, and corners with 12 Ba (Ba–As–Ba 71 to 150°). Through its 4 As, Ba3 shares a face with 1 Ba, edges with 6 Ba, and corners with 13 Ba (Ba–As–Ba 77 to 152°). That count leaves out Pd.", "The magnetic order is undecided, since a rougher run with opposed spins, which are slight within the atomic spheres, ended near or below parallel spins and wasn't followed up. DFT often gives a metal weak moments that the real one lacks, so this one's may not be real."]}, "run_times": {"relaxation_and_ground_state": ["The learned potential PET-MAD, first guess at the structure, which DFT may not use (20 atoms): 11 s on 4 vCPUs (Intel Xeon).", "r²SCAN+rVV10 single point, 12 runs (20 atoms): from 10 s (54 k-points, light settings) to 75 s (54 k-points, spin-polarised, light settings) on 16 vCPUs, summing to 8.4 min.", "r²SCAN+rVV10 relaxation, 4 runs (20 atoms): from 43 s (126 k-points, 2 steps) to 2.2 min (54 k-points, spin-polarised, 7 steps) on 16 vCPUs (Intel Xeon), summing to 5.0 min.", "r²SCAN+rVV10 single point with band energies (20 atoms, 120 k-points, bands at 123 k-points, spin-polarised): 4.0 min on 16 vCPUs (Intel Xeon).", "Together these used 4.7 vCPU-hours."]}}